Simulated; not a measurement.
{"formula": "CuInF5", "space_group": "C2/c", "property": "band gap", "method": {"name": "HSE06, without phonons or spin–orbit coupling", "program": "dft", "known_error": "In our tests on 44 magnetic insulators of 3d metals, HSE06 missed the measured gap, mostly an edge of absorption, by 0.7 eV on average, and was usually too wide."}, "notes": ["Whether the gap is direct is judged in the zone of the magnetic cell, which is twice as large as the crystal's primitive cell and folds its bands.", "Excitations within a partly filled d shell can absorb light far below this gap.", "HSE06 with spin–orbit coupling isn't set up here for magnets.", "Spin–orbit coupling, which is left out, may change this gap.", "The remaining notes are on the crystal's structure and ground state.", "r²SCAN can choose the wrong magnetic order, or give one to a crystal that really has none."], "structure": {"cell": {"a": 8.337, "b": 6.993, "c": 6.89, "beta": 111.5}, "sites": [["Cu", "4a", 0, 0, 0], ["In", "4e", 0, 0.4427, 0.25], ["F", "4e", 0, 0.1229, 0.25], ["F", "8f", 0.0209, 0.3291, 0.9631], ["F", "8f", 0.2352, 0.0571, 0.6347]], "relaxed_in": "r²SCAN", "starting_structure": "a calculated one from the Alexandria database"}, "values": {"band_gap_eV": 4.85, "gap_type": "indirect", "least_direct_gap_eV": 4.96, "band_gap_with_spin_orbit_eV": null, "sizes_of_the_largest_moments_within_atomic_spheres_μB": {"Cu": 0.83}}, "ground_state": {"method": "r²SCAN", "program": "dft", "energy_above_hull_meV_per_atom": 33, "band_gap_eV": 1.55, "magnetic_order": "antiferromagnetic"}, "run_times": {"this_property": ["HSE06 single point with band energies (28 atoms, 3×3×3 k-mesh, bands at 8 k-points, spin-polarised): 2.0 min on 16 vCPUs (AMD EPYC)."]}}